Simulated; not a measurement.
{"fragment": "CH2OH", "formula": "CH3O", "face": "NiAl(110)", "about": "Part of a network of reactions for the thermal atomic layer deposition of NiAl on itself. The slab was cut from the crystal at rev-vdW-DF2's lattice (a = 2.881 Å), and is 6.2 Å thick, with its lowest 50% of atoms held and Al and Ni outermost. In rev-vdW-DF2 it had the lowest surface energy of 8 endings of 5 low-index faces that aren't polar, each in its smallest cell, at chemical potentials midway between those of the film's equilibria with its two neighbouring solids. In rev-vdW-DF2's tests of this slab with Cl, CO and an adatom, a finer k-mesh than the energies' moved an energy of adsorption by up to 0.02 eV (1.2%), a wider cell (where the site was the same) by 0.01 eV (1.1%), and more held layers by 0.04 eV (2.9%), where the percentages are of those energies' mean size.", "method": "Plane-wave PAW DFT. rev-vdW-DF2 made the structures and vibrations, from starts that learned potentials proposed, and r²SCAN+rVV10, optB88-vdW and RPBE are single points on those structures. optB88-vdW is close kin to rev-vdW-DF2, so their agreement shows little, and RPBE has no dispersion, so it binds large fragments too weakly. A star marks what is adsorbed. Each fragment is alone in its cell on a clean face, where a film that grows is crowded and rough. Energies are electronic, with no zero-point energy unless they say so. The slab is Al32Ni32, with its lowest 32 atoms held, in a cell of 0.94 nm² by 22.5 Å, with a dipole correction. Its k-mesh is 2×2 shifted for structures and 3×3 for energies, which are extrapolated from a Gaussian smearing of 0.2 eV. Each energy had a search for lower electronic states. rev-vdW-DF2's also tested for a magnet, and the other methods have spin only where it found one. Free molecules and solids were relaxed in rev-vdW-DF2 too, in cells and meshes of their own, and each method has one cutoff for them and the slab. Atoms count as bonded within 1.22 times the sum of their covalent radii plus 0.1 Å, and hollows of different stacking aren't told apart. Wavenumbers are with the slab held still, so by the reduced mass the stretch of a bond to one of its atoms is too low, by up to about half where that atom is much the lighter.", "search": "The learned potential PET-MAD relaxed 40 starts, which were made by docking it at random sites. It then tried 16 changes to the lowest. Another learned potential relaxed 96 more starts. DFT relaxed 4 of the proposed structures.", "known_errors": ["Against 9 binding energies of H, O and small molecules on Ru, Rh and Ir, derived from measurements, the mean absolute error was 0.33 eV (29% of the mean size) in rev-vdW-DF2, 0.49 (43%) in r²SCAN+rVV10, 0.33 (29%) in optB88-vdW and 0.29 (25%) in RPBE. In rev-vdW-DF2, all of them were too strong. RPBE's error is mostly that of NH₃ and two alkanes, which it binds too weakly or not at all. In rev-vdW-DF2, 7 differences between them of over 0.2 eV (0.61 on average) were 25% off, and 100% had the right sign. So rev-vdW-DF2 missed our pass mark (0.2 eV and 25%, with differences under 50% off and 85% right in sign). Trends between faces are barely tested. No measured case had a halogen, a precursor or a large ligand, or was on Mo or a compound.", "A random 75 early fragments were searched again, about three times as hard and from another seed. In rev-vdW-DF2 that found a state over 0.1 eV lower (3% of a mean formation energy) in 6 of them, by at most 0.8 eV. The larger ones among them had had about 50 to 65 starts on PET-MAD, where later ones have 112."], "formation_energy_eV": {"reaction": "CH4(g) + H2O(g) → CH2OH* + 1.5 H2(g)", "rev-vdW-DF2": 1.3, "r²SCAN+rVV10": 1.3, "optB88-vdW": 1.26, "RPBE": 2.04, "range": "0.78 eV, 53% of their mean size (0.04 eV without RPBE)", "signs": "agree"}, "in_rev-vdW-DF2": {"bonded": "C to 1 Ni; O to 1 Al", "bonds_to_the_slab_Å": {"C1–Ni(s)": [1.99], "O4–Al(s)": [1.94]}, "own_bonds_Å": {"C1–H2": 1.1, "C1–H3": 1.1, "C1–O4": 1.52, "O4–H5": 0.98}, "bader_charge_e": -0.49, "bader_charges_e": {"C1": 0.1, "H2": 0.0, "H3": 0.03, "O4": -1.19, "H5": 0.57}, "work_function_eV": {"clean": 4.89, "with_it": 4.22}, "d_band_centre_of_the_bonded_atoms_when_clean_eV": -1.53, "largest_move_of_a_slab_atom_Å": 0.15, "poses_and_their_eV_above_it_on_the_structures_mesh": [["C to 1 Ni; O to 1 Al", 0.0], ["C to 1 Ni; O to 1 Al", 0.03], ["C to 1 Al; O to 1 Al", 0.14]], "structure_Å": "C1 0.00 0.00 1.87; H2 0.22 0.96 2.36; H3 0.43 -0.81 2.48; O4 -1.50 -0.19 1.96; H5 -1.92 0.48 2.53; Ni(s) 0.56 -0.18 -0.03; Al(s) -2.00 -0.21 0.08"}, "run_times": ["a search for a fragment's poses with the learned potential PET-MAD (69 atoms): 130 s on 16 vCPUs (AMD EPYC).", "relaxations with a learned potential, and not DFT (69 atoms): 17 s on one shared H100.", "rev-vdW-DF2 relaxation of a slab, 5 runs (64 to 69 atoms): 23 to 117 s each on 16 vCPUs (AMD EPYC).", "rev-vdW-DF2 single point on a slab, with a search for lower electronic states, 3 runs (64 to 69 atoms): 11 to 195 s each on 16 vCPUs (AMD EPYC).", "r²SCAN+rVV10 single point on a slab, with a search for lower electronic states, 2 runs (64 to 69 atoms): 71 to 108 s each on 16 vCPUs (AMD EPYC).", "optB88-vdW single point on a slab, with a search for lower electronic states, 2 runs (64 to 69 atoms): 18 to 36 s each on 16 vCPUs (AMD EPYC).", "RPBE single point on a slab, with a search for lower electronic states, 2 runs (64 to 69 atoms): 17 to 29 s each on 16 vCPUs (AMD EPYC).", "rev-vdW-DF2 force constants of an adsorbate by finite differences in the DFT code (69 atoms): 304 s on 16 vCPUs (AMD EPYC)."]}